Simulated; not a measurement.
{"formula": "Zr8Ti", "space_group": "I4/mmm", "property": "Bader charges", "method": {"name": "r²SCAN, with Bader's analysis of the density", "program": "our DFT code", "known_error": "In our tests on over 100 crystals, our DFT code's and VASP's mean charges of an element differed by 0.01 e in the median, and by about 0.3 e at most, in perchlorates, where our DFT code's match a calculation with all the electrons."}, "notes": ["Sites are numbered by element in the order of the structure's list, and are given only where an element's atoms differ by 0.05 e or more.", "A Bader charge is not an oxidation state: in a salt it's usually smaller, and in an alloy it also counts how the atoms share the space.", "Our own script averages the atoms' charges, and gives any maximum of the density on a bond between two like atoms of a non-metal or metalloid to those atoms.", "Electrons between the atoms, as in an electride, count as an atom's unless the density has a maximum there."], "values": {"mean_charges_e": {"Zr": -0.02, "Ti": 0.2}, "charges_of_unlike_sites_e": {"Zr1": -0.05, "Zr2": 0.01}, "mean_basin_volumes_Å3": {"Zr": 23.2, "Ti": 18.2}, "electrons_outside_the_atoms_per_formula_unit": 0.02}, "structure": {"cell": {"a": 9.546, "c": 4.472}, "sites": [["Zr", "8h", 0.3376, 0.3376, 0], ["Zr", "8i", 0.3308, 0, 0], ["Ti", "2a", 0, 0, 0]], "relaxed_in": "r²SCAN", "starting_structure": "a calculated one from the Alexandria database"}, "ground_state": {"method": "r²SCAN", "program": "our DFT code", "energy_above_hull_meV_per_atom": 85, "magnetic_order": "none"}, "notes_on_the_results": {"notes": ["The density has maxima away from the nuclei, whose 0.02 electrons per formula unit belong to no atom."]}, "run_times": {"this_property": ["Our DFT code, r²SCAN single point with Bader charges (9 atoms, 648 k-points): 48 s on 4 vCPUs (AMD EPYC)."]}}